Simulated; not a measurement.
{"formula": "CuSb2Xe2F16", "space_group": "P2_1/c", "property": "magnetic ground state among collinear orders", "method": {"name": "r²SCAN+U+rVV10 (U = 3 eV on Cu)", "program": "dft", "known_error": "It can choose the wrong order, or give one to a crystal that really has none, and on three antiferromagnets of divalent Cu in our tests, r²SCAN with a U made the strongest coupling 1.3 to 1.9 times the measured one. Its competing phases and elements may have used any of our builds. Put on one zero, their energies agreed within 0.13 meV per atom in nine of ten, but about one magnetic run in fifty ended in another state."}, "notes": ["The moments are spins alone, and a site's is that within a sphere whose radius is about 0.4 of its atom's shortest bond.", "A label such as F2 counts that element's sites, in the structure's order.", "The values with spin–orbit coupling rest on a further run, with no atom moved and the spins started along c. All the others leave it out.", "In our tests on five chlorides and bromides, the gap in r²SCAN with a U was up to 1.5 eV too narrow. We have tested no fluoride, whose gap may be several eV too narrow.", "With spin–orbit coupling a gap in r²SCAN+U+rVV10 is usually too narrow, so it needn't be nearer the real one than the gap without."], "caution": "Some of these results are doubtful; see the notes after them.", "values": {"magnetic_order": "ferromagnetic", "kind_of_order_is_decided_in_this_method": false, "net_moment_μB_per_formula_unit": 1.0, "magnetisation_T": 0.033, "site_moments_μB": {"Cu": 0.81, "F2": 0.03}, "with_spin_orbit": {"sizes_of_spin_moments_μB": {"Cu": 0.81}, "net_spin_moment_μB_per_formula_unit": 1.0}, "without_it_on_the_same_k_points": {"sizes_of_spin_moments_μB": {"Cu": 0.81}, "net_spin_moment_μB_per_formula_unit": 1.0}, "list_of_orders": [{"order": "spins opposed in all of the Cu–Cu pairs at 5.45 Å and none at 8.37 Å", "energy_meV_per_magnetic_atom": -0.1}, {"order": "spins opposed in all of the Cu–Cu pairs at 5.45 Å and half at 8.37 Å", "energy_meV_per_magnetic_atom": -0.1}, {"order": "spins opposed in all of the Cu–Cu pairs at 5.45 Å and all at 8.37 Å", "energy_meV_per_magnetic_atom": 0.0}, {"order": "spins opposed in none of the Cu–Cu pairs at 5.45 Å and half at 8.37 Å", "energy_meV_per_magnetic_atom": 0.0}, {"order": "parallel spins", "energy_meV_per_magnetic_atom": 0}]}, "structure": {"cell": {"a": 5.454, "b": 14.04, "c": 9.121, "beta": 92.96}, "sites": [["Cu", "2a", 0, 0, 0], ["Sb", "4e", 0.4854, 0.0772, 0.7491], ["Xe", "4e", 0.0023, 0.1669, 0.3439], ["F", "4e", 0.0547, 0.2435, 0.5197], ["F", "4e", 0.0637, 0.5882, 0.3532], ["F", "4e", 0.1768, 0.065, 0.6496], ["F", "4e", 0.2028, 0.5871, 0.638], ["F", "4e", 0.3275, 0.0708, 0.9333], ["F", "4e", 0.3522, 0.587, 0.9266], ["F", "4e", 0.4659, 0.2104, 0.7625], ["F", "4e", 0.4673, 0.0554, 0.2455]], "relaxed_in": "r²SCAN+U+rVV10 (U = 3 eV on Cu)", "starting_structure": "a measured one from the Crystallography Open Database"}, "ground_state": {"method": "r²SCAN+U+rVV10", "program": "dft", "energy_above_hull_meV_per_atom": 1}, "notes_on_the_results": {"notes": ["By their coarse meshes of k-points, the list's energies can be several meV off.", "The lowest orders that were compared lie within 1 meV per magnetic atom of each other, so in this method the crystal would order only below about 10 K, if at all, unless other pairs of spins couple more strongly.", "Its volume ends 7% smaller than in the measured structure from which it began. The calculation leaves out thermal and zero-point expansion.", "The magnetic order is undecided, since the lowest states are too close to rank with confidence. One of them has opposed spins and no net moment, and the values are for another.", "This is the lowest state found from seven collinear starts. The list's distances and energies, per Cu, are from rougher runs with fewer k-points, on the structure relaxed from parallel spins. The differences below zero are too small for those runs to tell, and the lowest had no final run. The list leaves out further states, from 0.0 up.", "The electrons with a U may settle in several states, and this is the lowest that a search found in this cell.", "The ground state's band edges weren't searched for again with spin–orbit coupling, so its gap with that may be too wide."]}}